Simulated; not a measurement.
{"formula": "FeV2O6", "space_group": "C2/m", "property": "altermagnetism and spin splitting", "method": {"name": "r²SCAN+U (U = 2.5 eV on Fe and 1 eV on V)", "program": "dft", "known_error": "Its classing of a given order agreed with a second analysis for all 137 antiferromagnets in our tests, so it is as sure as the calculated order and structure."}, "notes": ["These values belong to the calculated collinear order, which may well not be the real one, and another order would have others.", "The remaining notes are on the crystal's structure and ground state.", "In our tests on oxides, the gap in r²SCAN with a U missed measured ones by 0.5 eV on average, and was about as often too wide as too narrow.", "r²SCAN+U can choose the wrong magnetic order, or give one to a crystal that really has none."], "caution": "The crystal's structure or ground state is in some doubt; see the notes after the results.", "structure": {"cell": {"a": 9.301, "b": 3.493, "c": 6.697, "beta": 110.47}, "sites": [["Fe", "2a", 0, 0, 0], ["V", "4i", 0.1972, 0, 0.6591], ["O", "4i", 0.0396, 0, 0.7254], ["O", "4i", 0.305, 0, 0.4328], ["O", "4i", 0.3466, 0, 0.886]], "relaxed_in": "r²SCAN+U (U = 2.5 eV on Fe and 1 eV on V)", "starting_structure": "a calculated one from the Open Quantum Materials Database"}, "values": {"is_altermagnet": false, "largest_spin_moment_within_a_sphere_μB": 3.37}, "ground_state": {"method": "r²SCAN+U", "program": "dft", "energy_above_hull_meV_per_atom": 13, "magnetic_order": "antiferromagnetic", "kind_of_order_is_decided_in_this_method": false}, "notes_on_the_results": {"notes": ["In the calculated order, spins are parallel out to 4.97 Å, and opposed in all of the Fe–Fe pairs at 6.70 Å and in all at 6.91 Å. The real crystal's pattern can be another.", "It isn't an altermagnet, since a translation takes one spin's atoms to the other's, which makes the two spins' bands the same at every k-point. None of the orders that were searched is one.", "The remaining notes are on the crystal's structure and ground state.", "The magnetic order is undecided, since the lowest states are too close to rank with confidence."]}}